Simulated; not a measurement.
{"formula": "Rb2KIrO6", "space_group": "Fm-3m", "property": "electric field gradients and quadrupole couplings", "method": {"name": "r²SCAN", "program": "dft", "known_error": "In our tests on 74 crystals, 83 quadrupole couplings of various elements lay typically 10% from the measured ones, and within 25% four times in five, though small ones can be far off."}, "notes": ["The gradients are for atoms at rest. Vzz is the tensor's principal value of largest size. A coupling is the size of eQVzz/h, for the isotope's tabulated quadrupole moment Q (Stone, IAEA, INDC(NDS)-0833, 2021).", "Spin–orbit coupling is left out, which can move the gradients at and beside Ir. In our tests it moved some heavy elements' by next to nothing, and Bi's in Bi₂Se₃ by over half."], "caution": "The crystal's structure or ground state is in some doubt; see the notes after the results.", "values": {"sites": {"Rb": {"Vzz_1e21_V_per_m2": 0.0}, "K": {"Vzz_1e21_V_per_m2": 0.0}, "Ir": {"Vzz_1e21_V_per_m2": 0.0}, "O": {"Vzz_1e21_V_per_m2": 3.17, "asymmetry": 0.0, "Vzz_axis": "along ⟨100⟩ (towards a neighbouring Ir)", "isotope": "17O", "quadrupole_coupling_size_MHz": 1.96, "highest_NQR_line_MHz": 0.588}}}, "structure": {"cell": {"a": 8.841}, "sites": [["Rb", "8c", 0.25, 0.25, 0.25], ["K", "4a", 0, 0, 0], ["Ir", "4b", 0.5, 0.5, 0.5], ["O", "24e", 0.2924, 0, 0]], "relaxed_in": "r²SCAN", "starting_structure": "a calculated one from the Alexandria database"}, "ground_state": {"method": "r²SCAN", "program": "dft", "energy_above_hull_meV_per_atom": 72, "magnetic_order": "none"}, "notes_on_the_results": {"notes": ["Among the atoms of O, Vzz lies along 3 different directions.", "By Löwdin's projections, O's p orbital along the axis of Vzz holds 1.58 electrons, and the two across it 1.64 each on average. These counts move charge from anions to cations, so they compare only between sites with like neighbours, and to about 0.03 electron. In our tests an imbalance of under 0.2 electron followed the gradient poorly.", "The remaining notes are on the crystal's structure and ground state.", "In our tests on compounds of Rh, Ir, Pd, Pt or Au with oxygen or a halogen, so narrow a gap in r²SCAN was typically 45 to 65% narrower than HSE06's, which may itself be too wide."]}, "run_times": {"this_property": ["r²SCAN single point with electric field gradients (10 atoms, 6×6×6 k-mesh): 6 s on 4 vCPUs (Intel Xeon).", "r²SCAN single point (10 atoms, 6×6×6 k-mesh): 7 s on 4 vCPUs (Intel Xeon).", "Together these used 52 vCPU-seconds."]}}